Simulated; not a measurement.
{"formula": "Bi4MgTe7", "space_group": "P-3m1", "property": "orbital make-up of the electronic states", "method": {"name": "r²SCAN+rVV10, with Löwdin's projections of the states", "program": "our DFT code", "known_error": "In our tests on 61 crystals, our DFT code and VASP agreed within 0.05 eV on a centre and 1 point on a share nine times in ten, but another choice of orbitals often changes a share by 10 to 60% of itself, and typically moves a centre by 0.1 eV, or by 0.3 for an early metal's d and 0.7 for a metal's p."}, "notes": ["Our DFT code projects the states on free atoms' orbitals, made orthogonal by Löwdin's method, and our own script averages over energy, so counts and shares are approximate.", "A shell's centre is the mean energy of the middle 80% of its filled states, over all its element's atoms, and its marks are the means around their 10% and 90% points. Its count includes its share of the bonds, so a formally empty shell has one too.", "Energies are from the valence-band top, and states are counted down to −17 eV. A shell may have gaps between its marks, so its centre is a mean and needn't be a level. Weight in a distant band can pull a mark far out, and the centre too.", "The shares of the highest filled and the lowest empty state are means over any states that are degenerate with them. Those within 0.3 eV can differ, since a flatter band nearby can outweigh that state.", "The rest of the states lies in shells that aren't named, such as most elements' outer s, or in no orbital, as between the atoms. Most metals' empty p shells aren't projected on, so their neighbours' counts and shares take in part of that weight.", "These states are calculated without spin–orbit coupling, which would split Bi 6p and Te 5p, and could mix or swap the make-up of the band edges.", "The remaining notes are on the crystal's structure and ground state.", "The ground state's two gaps alone don't show whether spin–orbit coupling has inverted the bands.", "Without spin–orbit coupling, the gap in r²SCAN+rVV10 of a compound of Pb, Bi or Po can be far wider than the real one, as it is in PbTe and Bi₂Te₃.", "With spin–orbit coupling a gap in r²SCAN+rVV10 is usually too narrow, unless the bands are inverted, so it needn't be nearer the real one than the gap without."], "values": {"filled_shells": {"Bi 6s": {"electrons_per_atom": 2.0, "centre_eV": -10.9, "lower_mark_eV": -12.9, "upper_mark_eV": -4.7}, "Bi 6p": {"electrons_per_atom": 2.6, "centre_eV": null, "lower_mark_eV": null, "upper_mark_eV": -1.8}, "Te 5s": {"electrons_per_atom": 1.9, "centre_eV": -10.8, "lower_mark_eV": -12.5, "upper_mark_eV": -7.8}, "Te 5p": {"electrons_per_atom": 4.5, "centre_eV": -2.33, "lower_mark_eV": -4.7, "upper_mark_eV": -0.8}}, "shares_within_0.3_eV_of_the_valence_band_top_percent": {"Te 5p": 81, "Bi 6s": 9, "Bi 6p": 6, "Te 5s": 2, "the rest": 2}, "shares_within_0.3_eV_of_the_conduction_band_bottom_percent": {"Bi 6p": 63, "Te 5p": 20, "Te 5s": 10, "Bi 6s": 1, "the rest": 7}, "shares_of_the_highest_filled_state_percent": {"Te 5p": 83, "Bi 6s": 12, "Te 5s": 1, "Bi 6p": 1, "the rest": 4}, "shares_of_the_lowest_empty_state_percent": {"Bi 6p": 64, "Te 5s": 20, "Te 5p": 10, "Bi 6s": 1, "the rest": 5}}, "structure": {"cell": {"a": 4.366, "c": 24.413}, "sites": [["Bi", "2d", "1/3", "2/3", 0.152], ["Bi", "2d", "1/3", "2/3", 0.416], ["Mg", "1a", 0, 0, 0], ["Te", "1b", 0, 0, 0.5], ["Te", "2c", 0, 0, 0.2219], ["Te", "2d", "1/3", "2/3", 0.6547], ["Te", "2d", "1/3", "2/3", 0.9342]], "relaxed_in": "r²SCAN+rVV10", "starting_structure": "a calculated one, made by putting other elements into a structure from the Materials Project or the Crystallography Open Database and relaxing it with the learned potential PET-OMat"}, "ground_state": {"method": "r²SCAN+rVV10", "program": "our DFT code", "energy_above_hull_meV_per_atom": 4, "magnetic_order": "none"}, "notes_on_the_results": {"notes": ["Part of Bi 6p lies far down, among the s bands, which pull its lower mark down to −9.2 eV, and can pull its centre too, which comes out at −3.69 eV, so neither is given as a value."]}, "run_times": {"this_property": ["Our DFT code, r²SCAN+rVV10 single point with density of states (12 atoms, 192 k-points, 675-point k-mesh for the density of states): 30 s on 16 vCPUs (AMD EPYC)."]}}